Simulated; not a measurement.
{"material": "amorphous SiO₂/largely crystalline HfO₂ with an oxide layer of 50% Be and 50% Ti", "family": "dipole layers between amorphous silica and largely crystalline hafnia", "design": {"dopant": "Ti", "codopant": "Be", "share": 50}, "added_cations_1e14_per_cm2": {"Be": 3.63, "Ti": 3.63}, "method": "Learned potentials made this structure. NEP89 quenched the two films, and PET-MAD relaxed them, and then, with every mass set to 25 u, melted the middle of the stack at 5000 K, held it at 3200 K for 4.5 ps, cooled it to 1400 K in 9 ps and then to 100 K, and relaxed it. r²SCAN at 500 eV (PAW, Γ point, dipole correction) then relaxed it for up to 12 steps, towards 0.12 eV/Å. Atoms tagged 0 stayed where the potentials put them, and those tagged 2 moved as one body. The undoped stacks' and crystalline oxides' values were calculated beforehand in the DFT code, with the same PAW files. A threshold shift is the vacuum step of a blank, which is the same stack with a layer of HfO₂, less this stack's.", "check_against_measurements": "This method missed its check: for six elements, differences between mean shifts were 0.32 V off, where 0.25 was allowed and predicting no change gives 0.44. That supports a large change's direction, and not its size. The other quantities are unchecked. No measured shift was compared for Be. Measured with Ti alone, in other stacks: about +0.25 V for 1 nm of its oxide (Maeng et al., Applied Physics Letters 96, 082905, 2010).", "limits": "There is no silicon channel, gate metal or fixed charge, and the layer was put at the interface by hand. The potentials have no explicit long-range electrostatics. PET-MAD's energies favour large dipoles more than r²SCAN's do, so it probably exaggerates differences between layers. The slab's free faces can set its gap. The melt's height is fixed by an assumed volume for each oxide, which the added thickness mostly repeats.", "note": "This is one small glass. Its step scatters from glass to glass by 0.6 to 1.2 V, depending on the layer, so only the mean of many is a prediction. A state's shares are as the DFT code divides it among the atoms, and another division would give other shares.", "zero_of_the_shifts": "The blank only adds HfO₂ to HfO₂, which should shift nothing, yet its vacuum step lies 0.26 ± 0.05 V from that of the stack with no layer, for an unknown cause. So the zero of these shifts is unsure by about that much, and those from the blank were mostly more negative than the measured ones.", "threshold_shift_of_all_cells_V": {"mean": 0.081, "standard_error": 0.068, "cells": 128, "mean_from_the_stack_with_no_layer": 0.345}, "r2SCAN": {"vacuum_step_hafnia_less_silica_eV": -2.276, "slab_gap_eV": 3.223, "highest_filled_state_shares": {"O": 0.95, "Si": 0.03, "Hf": 0.0, "Ti": 0.0, "Be": 0.01}, "lowest_empty_state_shares": {"O": 0.2, "Si": 0.02, "Hf": 0.01, "Ti": 0.77, "Be": 0.0}, "threshold_shift_V": 1.542, "largest_force_left_eV_per_angstrom": 0.043, "dopants": {"Be": {"effective_coordination_number": 3.04, "oxygen_bond_angstrom": 1.555, "share_of_its_oxygens_on_Si": 0.58, "share_of_its_oxygens_on_Hf": 0.5}, "Ti": {"effective_coordination_number": 3.86, "oxygen_bond_angstrom": 1.82, "share_of_its_oxygens_on_Si": 0.67, "share_of_its_oxygens_on_Hf": 0.33}}, "Si_O_Si_bridges": 40, "oxygens_on_one_Si": 16, "O_O_bonds": 0}, "structure_from_the_learned_potentials": {"cell_angstrom": [10.5, 10.5, 28.0], "elements": "O O Si O O O O O O O Si O O O Si Si O O Si Si O O Si Si O O Si O Si Si O Si Si Si Si Si O Si Si O Si O Si O O O O O Si O O O O O O Si O O O O O O O Si O O Si O O O O O O Hf Hf Hf O O O Hf O O O O O Hf O O O Hf Hf Hf O O O Hf O O O O O Hf O O O O O O O Hf O O O O Hf O Hf O O Hf Hf O O O Hf O O O O O Hf O Hf Hf Hf Hf O Hf O O O Hf O Hf Ti O Be O O O O O Ti O Be O O Be O O Ti O Be Ti", "tags": "10100010110100101111011010000011100011111111101011110000100000100001011122112221211122111112122221211212212122121111121221112222222111121112222111111111111111111111", "positions_angstrom": [[8.584, 8.559, 10.064], [10.096, 2.97, 6.024], [0.893, 10.041, 11.358], [10.276, 7.886, 8.147], [8.275, 9.634, 7.504], [0.673, 5.413, 7.266], [7.29, 2.936, 9.824], [6.567, 9.819, 5.359], [0.868, 6.327, 9.705], [9.918, 10.497, 11.882], [7.968, 6.648, 6.373], [5.419, 6.41, 13.456], [10.433, 0.871, 7.568], [6.603, 4.826, 8.365], [4.608, 7.806, 13.787], [10.237, 1.318, 6.014], [3.798, 4.615, 12.396], [8.905, 4.7, 14.34], [8.775, 1.1, 11.602], [2.951, 5.243, 11.172], [8.426, 7.992, 5.517], [3.63, 1.994, 11.075], [5.34, 4.962, 12.648], [3.906, 7.888, 7.923], [3.869, 6.498, 10.681], [9.047, 0.356, 5.389], [1.273, 0.52, 8.4], [5.052, 3.951, 6.543], [8.095, 9.594, 5.891], [8.754, 8.41, 8.456], [6.082, 5.058, 11.196], [4.505, 7.983, 10.827], [3.158, 2.61, 9.697], [2.573, 0.771, 5.86], [4.541, 2.48, 6.994], [5.128, 10.182, 6.024], [1.948, 0.349, 12.22], [9.526, 6.221, 14.214], [7.486, 9.096, 11.169], [9.508, 6.599, 12.644], [6.946, 4.546, 9.94], [4.075, 8.429, 12.36], [4.722, 2.659, 14.276], [2.794, 4.201, 9.949], [1.619, 5.656, 12.005], [2.347, 10.496, 7.295], [8.237, 1.956, 12.86], [4.578, 6.407, 7.774], [8.896, 3.346, 9.809], [9.588, 2.16, 10.632], [8.539, 4.884, 10.343], [7.517, 0.219, 11.007], [7.896, 7.128, 7.942], [5.435, 1.147, 6.706], [3.135, 2.264, 6.198], [9.962, 4.317, 6.986], [7.813, 8.815, 12.757], [4.354, 2.448, 8.601], [2.32, 7.533, 7.684], [6.473, 6.124, 6.016], [8.878, 5.3, 6.263], [1.109, 0.936, 5.179], [4.026, 8.609, 9.402], [0.96, 6.769, 8.159], [9.624, 3.639, 8.433], [4.681, 8.892, 6.909], [5.628, 5.337, 7.166], [1.847, 1.924, 9.014], [3.78, 10.468, 5.1], [1.0, 8.442, 11.659], [3.44, 10.338, 15.371], [0.989, 10.11, 9.704], [5.783, 5.55, 20.889], [7.038, 2.048, 22.471], [8.675, 3.846, 17.456], [5.783, 2.058, 18.842], [8.506, 5.552, 21.076], [5.784, 2.049, 20.889], [5.746, 0.3, 22.846], [8.618, 7.271, 17.45], [5.744, 7.305, 22.845], [9.917, 9.001, 17.238], [1.798, 1.538, 16.772], [10.097, 5.41, 17.157], [0.491, 3.801, 22.837], [9.622, 7.301, 21.364], [2.13, 8.887, 16.985], [4.674, 5.68, 17.302], [7.516, 5.557, 17.248], [3.358, 0.244, 17.464], [8.715, 0.143, 17.191], [7.04, 9.047, 22.471], [7.096, 0.517, 18.379], [3.258, 2.051, 21.085], [5.787, 9.046, 20.887], [9.621, 3.801, 21.363], [0.492, 0.3, 22.838], [8.538, 7.306, 15.102], [8.508, 9.05, 21.077], [4.639, 3.896, 19.189], [8.407, 10.375, 15.168], [4.37, 7.303, 21.375], [7.208, 7.331, 18.983], [8.188, 7.299, 22.894], [2.933, 3.801, 22.897], [4.7, 7.306, 19.26], [5.745, 3.803, 22.846], [1.885, 3.68, 18.626], [8.185, 3.801, 22.889], [1.783, 9.05, 22.471], [9.901, 3.827, 19.225], [0.491, 7.3, 22.838], [4.637, 9.038, 17.374], [9.709, 1.975, 17.394], [6.076, 5.545, 18.761], [4.342, 2.021, 17.473], [0.716, 1.958, 18.714], [0.534, 5.545, 20.881], [5.464, 1.256, 14.493], [1.784, 5.548, 22.469], [7.04, 5.551, 22.47], [9.907, 7.224, 19.138], [4.684, 0.247, 19.268], [7.135, 3.593, 18.736], [9.621, 0.302, 21.365], [3.256, 9.053, 21.085], [2.932, 0.301, 22.9], [3.257, 5.552, 21.083], [0.531, 2.049, 20.883], [8.187, 0.299, 22.892], [4.372, 0.302, 21.376], [9.877, 0.194, 19.19], [3.43, 7.332, 17.645], [0.758, 9.012, 18.752], [6.086, 9.074, 18.727], [4.373, 3.803, 21.374], [2.137, 5.798, 17.121], [3.453, 4.011, 17.222], [1.972, 7.329, 19.081], [0.533, 9.046, 20.883], [8.504, 2.05, 21.077], [1.785, 2.05, 22.469], [2.93, 7.301, 22.898], [0.824, 5.505, 18.796], [7.626, 8.913, 14.547], [0.473, 6.298, 14.87], [1.006, 5.412, 15.971], [1.929, 0.236, 18.93], [10.479, 2.244, 14.494], [7.885, 2.751, 15.921], [5.65, 8.988, 14.422], [6.114, 8.296, 10.819], [8.738, 2.884, 14.336], [7.379, 8.872, 17.026], [2.783, 8.96, 15.509], [1.675, 3.943, 15.722], [3.468, 7.697, 14.945], [2.919, 1.484, 12.278], [3.158, 2.226, 13.716], [5.797, 3.636, 13.464], [1.668, 2.316, 15.059], [4.31, 3.582, 15.525], [4.853, 10.421, 14.738], [0.373, 6.791, 11.418]]}, "structure_after_r2SCAN": {"cell_angstrom": [10.5, 10.5, 28.0], "elements": "O O Si O O O O O O O Si O O O Si Si O O Si Si O O Si Si O O Si O Si Si O Si Si Si Si Si O Si Si O Si O Si O O O O O Si O O O O O O Si O O O O O O O Si O O Si O O O O O O Hf Hf Hf O O O Hf O O O O O Hf O O O Hf Hf Hf O O O Hf O O O O O Hf O O O O O O O Hf O O O O Hf O Hf O O Hf Hf O O O Hf O O O O O Hf O Hf Hf Hf Hf O Hf O O O Hf O Hf Ti O Be O O O O O Ti O Be O O Be O O Ti O Be Ti", "tags": "10100010110100101111011010000011100011111111101011110000100000100001011122112221211122111112122221211212212122121111121221112222222111121112222111111111111111111111", "positions_angstrom": [[8.643, 8.46, 10.061], [10.096, 2.97, 6.024], [0.917, 9.91, 11.304], [10.276, 7.886, 8.147], [8.275, 9.634, 7.504], [0.673, 5.413, 7.266], [7.245, 2.697, 9.526], [6.567, 9.819, 5.359], [0.892, 6.248, 9.679], [9.922, 10.289, 11.826], [7.968, 6.648, 6.373], [5.702, 6.008, 13.391], [10.433, 0.871, 7.568], [6.603, 4.826, 8.365], [4.86, 7.365, 13.747], [10.237, 1.318, 6.014], [3.836, 4.445, 12.504], [9.218, 4.267, 14.244], [8.762, 0.845, 11.486], [3.033, 5.084, 11.251], [8.426, 7.992, 5.517], [3.748, 1.75, 10.986], [5.43, 4.588, 12.578], [3.906, 7.888, 7.923], [3.922, 6.299, 10.644], [9.047, 0.356, 5.389], [1.273, 0.52, 8.4], [5.052, 3.951, 6.543], [8.095, 9.594, 5.891], [8.754, 8.41, 8.456], [5.947, 4.698, 11.052], [4.572, 7.761, 10.812], [3.188, 2.494, 9.71], [2.573, 0.771, 5.86], [4.541, 2.48, 6.994], [5.128, 10.182, 6.024], [1.938, 0.235, 12.195], [9.797, 5.793, 14.093], [7.514, 8.847, 11.17], [9.636, 6.276, 12.568], [6.902, 4.281, 9.848], [4.233, 8.091, 12.409], [5.002, 2.18, 14.103], [2.792, 4.035, 10.072], [1.72, 5.576, 12.04], [2.347, 10.496, 7.295], [8.302, 1.761, 12.722], [4.578, 6.407, 7.774], [8.839, 3.102, 9.693], [9.508, 1.844, 10.421], [8.442, 4.538, 10.425], [7.446, -0.03, 11.056], [7.896, 7.128, 7.942], [5.435, 1.147, 6.706], [3.135, 2.264, 6.198], [9.962, 4.317, 6.986], [7.946, 8.448, 12.692], [4.354, 2.448, 8.601], [2.32, 7.533, 7.684], [6.473, 6.124, 6.016], [8.878, 5.3, 6.263], [1.109, 0.936, 5.179], [4.048, 8.502, 9.457], [0.96, 6.769, 8.159], [9.624, 3.639, 8.433], [4.681, 8.892, 6.909], [5.628, 5.337, 7.166], [1.837, 1.892, 9.046], [3.78, 10.468, 5.1], [1.099, 8.331, 11.631], [3.669, 9.836, 15.163], [1.008, 10.044, 9.666], [6.111, 4.979, 20.654], [7.366, 1.477, 22.236], [8.956, 3.314, 17.258], [6.084, 1.508, 18.606], [8.834, 4.981, 20.841], [6.112, 1.477, 20.654], [6.074, -0.272, 22.611], [8.908, 6.735, 17.247], [6.072, 6.734, 22.61], [10.198, 8.453, 17.036], [2.056, 1.007, 16.586], [10.402, 4.849, 16.936], [0.819, 3.229, 22.602], [9.95, 6.729, 21.129], [2.382, 8.385, 16.8], [4.974, 5.144, 17.086], [7.815, 5.021, 17.056], [3.627, -0.288, 17.273], [9.015, -0.391, 17.026], [7.368, 8.476, 22.236], [7.385, -0.03, 18.184], [3.586, 1.48, 20.85], [6.115, 8.474, 20.652], [9.949, 3.229, 21.128], [0.82, -0.272, 22.603], [8.812, 6.833, 15.007], [8.836, 8.478, 20.842], [4.937, 3.342, 18.958], [8.694, 9.905, 15.02], [4.698, 6.732, 21.14], [7.507, 6.798, 18.772], [8.516, 6.727, 22.659], [3.261, 3.229, 22.662], [5.004, 6.759, 19.014], [6.073, 3.231, 22.611], [2.184, 3.126, 18.415], [8.514, 3.229, 22.654], [2.111, 8.478, 22.236], [10.208, 3.265, 19.004], [0.819, 6.729, 22.603], [4.91, 8.514, 17.153], [9.982, 1.432, 17.182], [6.374, 5.009, 18.533], [4.619, 1.466, 17.259], [1.007, 1.419, 18.484], [0.862, 4.973, 20.646], [5.73, 0.77, 14.29], [2.112, 4.977, 22.234], [7.368, 4.979, 22.235], [10.221, 6.658, 18.918], [4.982, -0.305, 19.044], [7.427, 3.044, 18.535], [9.949, -0.27, 21.13], [3.584, 8.482, 20.85], [3.26, -0.27, 22.665], [3.585, 4.981, 20.848], [0.859, 1.477, 20.648], [8.515, -0.272, 22.657], [4.7, -0.27, 21.141], [10.177, -0.361, 18.965], [3.729, 6.788, 17.373], [1.067, 8.455, 18.524], [6.362, 8.525, 18.496], [4.701, 3.231, 21.139], [2.436, 5.242, 16.896], [3.755, 3.477, 17.026], [2.285, 6.774, 18.84], [0.861, 8.474, 20.648], [8.832, 1.478, 20.842], [2.113, 1.478, 22.234], [3.258, 6.729, 22.663], [1.133, 4.958, 18.562], [7.862, 8.446, 14.492], [0.76, 5.863, 14.718], [1.29, 4.882, 15.75], [2.224, -0.306, 18.744], [10.707, 1.732, 14.319], [8.119, 2.27, 15.751], [5.888, 8.529, 14.384], [6.182, 8.019, 10.774], [9.013, 2.465, 14.201], [7.652, 8.344, 16.809], [3.007, 8.466, 15.347], [1.96, 3.402, 15.501], [3.735, 7.17, 14.917], [3.065, 1.203, 12.168], [3.431, 1.796, 13.604], [5.939, 3.199, 13.217], [1.904, 1.77, 14.864], [4.681, 3.091, 15.38], [5.09, 9.95, 14.553], [0.488, 6.672, 11.389]]}, "run_times": ["melt and quench of 2 cells with the learned potential PET-MAD, 64 runs (164 atoms): 2,217 to 6,527 s each on 4 vCPUs (AMD EPYC, Intel Xeon).", "r²SCAN relaxation, 128 runs (164 atoms): 104 to 839 s each on 16 vCPUs (AMD EPYC, Intel Xeon).", "HSE06 single point, 4 runs (164 atoms): 380 to 562 s each on 16 vCPUs (AMD EPYC)."]}